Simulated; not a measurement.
{"formula": "Ca2LaIn3", "space_group": "Cmmm", "property": "electric field gradients and quadrupole couplings", "method": {"name": "r²SCAN", "program": "dft", "known_error": "In our tests on 74 crystals, 83 quadrupole couplings of various elements lay typically 10% from the measured ones, and within 25% four times in five, though small ones can be far off."}, "notes": ["The gradients are for atoms at rest. Vzz is the tensor's principal value of largest size. A coupling is the size of eQVzz/h, for the isotope's tabulated quadrupole moment Q (Stone, IAEA, INDC(NDS)-0833, 2021). A site's number counts its element's sites in the structure's order.", "Spin–orbit coupling is left out, which can move the gradients at and beside In. In our tests it moved some heavy elements' by next to nothing, and Bi's in Bi₂Se₃ by over half."], "caution": "Some of these results are doubtful; see the notes after them.", "values": {"sites": {"Ca1": {"Vzz_1e21_V_per_m2": 0.73, "asymmetry": 0.02, "isotope": "43Ca", "quadrupole_coupling_size_MHz": 0.72, "highest_NQR_line_MHz": 0.154}, "Ca2": {"Vzz_1e21_V_per_m2": 0.27, "asymmetry": 0.1, "isotope": "43Ca", "quadrupole_coupling_size_MHz": 0.268, "highest_NQR_line_MHz": 0.057}, "Ca3": {"Vzz_1e21_V_per_m2": -0.34, "asymmetry": 0.09, "isotope": "43Ca", "quadrupole_coupling_size_MHz": 0.34, "highest_NQR_line_MHz": 0.073}, "La": {"Vzz_1e21_V_per_m2": -2.4, "asymmetry": 0.55, "isotope": "139La", "quadrupole_coupling_size_MHz": 11.9, "highest_NQR_line_MHz": 2.48}, "In1": {"Vzz_1e21_V_per_m2": 3.68, "asymmetry": 0.29, "Vzz_axis": "along a", "isotope": "115In", "quadrupole_coupling_size_MHz": 68.8, "highest_NQR_line_MHz": 11.4}, "In2": {"Vzz_1e21_V_per_m2": 1.31, "asymmetry": 0.74, "Vzz_axis": "at 28° to its shortest bond (to Ca)", "isotope": "115In", "quadrupole_coupling_size_MHz": 24.5, "highest_NQR_line_MHz": 3.89}}}, "structure": {"cell": {"a": 5.474, "b": 16.49, "c": 7.78}, "sites": [["Ca", "2a", 0, 0, 0], ["Ca", "2d", 0, 0, 0.5], ["Ca", "4i", 0, 0.3316, 0], ["La", "4j", 0, 0.3398, 0.5], ["In", "4l", 0, 0.5, 0.2319], ["In", "8n", 0, 0.1665, 0.2401]], "relaxed_in": "r²SCAN", "starting_structure": "a calculated one from the Alexandria database"}, "ground_state": {"method": "r²SCAN", "program": "dft", "energy_above_hull_meV_per_atom": 6, "magnetic_order": "none"}, "notes_on_the_results": {"notes": ["At In2, a coarser mesh of k-points changes the gradient by 7%.", "By Löwdin's projections, In1's p orbital along the axis of Vzz holds 0.77 electrons, and the two across it 0.78 each on average; In2's p orbital along the axis of Vzz holds 0.77 electrons, and the two across it 0.76 each on average. These counts move charge from anions to cations, so they compare only between sites with like neighbours, and to about 0.03 electron. In our tests an imbalance of under 0.2 electron followed the gradient poorly.", "At Ca1, Ca2, Ca3 and La, a coarser mesh of k-points may change the gradient by up to a quarter, or by 0.04 × 10²¹ V/m² where it is small."]}, "run_times": {"this_property": ["r²SCAN single point with electric field gradients, 2 runs (12 atoms): 14 s (270 k-points) and 17 s (540 k-points) on 16 vCPUs (AMD EPYC).", "r²SCAN single point (12 atoms, 270 k-points): 16 s on 16 vCPUs (AMD EPYC).", "Together these used 13 vCPU-minutes."]}}